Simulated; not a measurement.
{"formula": "BaCaF4", "space_group": "I4_1/amd", "property": "refractive index and optical absorption", "method": {"name": "r²SCAN by independent particles, moved to HSE06's gap, without excitons, local fields, phonons or spin–orbit coupling", "program": "dft", "known_error": "In our tests on 54 crystals with direct gaps over 1.2 eV, it missed the refractive index measured below the gap by 3% on average, while Abbe numbers were about a quarter too high, and absorption near the edge was often only half the measured."}, "notes": ["The onsets rest on HSE06's gap, which is too narrow in such halides, and leave out excitons, which lower a real edge and so take back part of that error. In our tests on five, that gap lay from 1.5 eV under the measured edge of absorption to 0.3 above it.", "The remaining notes are on the crystal's structure and ground state.", "The gap of a halide in r²SCAN is typically 25 to 35% too narrow, by our tests."], "structure": {"origin_choice": 2, "cell": {"a": 5.881, "c": 11.433}, "sites": [["Ba", "4a", 0, 0.75, 0.125], ["Ca", "4b", 0, 0.25, 0.375], ["F", "16f", 0.2796, 0, 0]], "relaxed_in": "r²SCAN", "starting_structure": "a calculated one from the Alexandria database"}, "values": {"refractive_index_at_long_wavelengths": 1.49, "electronic_permittivity": 2.23, "refractive_index_at_589_nm": 1.5, "birefringence_at_long_wavelengths": 0.004, "birefringence_at_589_nm": 0.005, "abbe_number": 95, "onset_of_direct_absorption_at_1_per_μm_eV": 9.04, "onset_above_band_gap_eV": 0.3, "onset_of_direct_absorption_at_10_per_μm_eV": 9.58, "direct_absorption_at_589_nm_per_μm": 0, "efficiency_of_an_ideal_solar_cell_0.5_μm_thick_by_direct_absorption_percent": 0.0}, "ground_state": {"method": "r²SCAN", "program": "dft", "energy_above_hull_meV_per_atom": 55, "magnetic_order": "none"}, "notes_on_the_results": {"notes": ["Every transition is moved up by 1.39 eV, which makes the least direct gap 8.97 eV, as in HSE06. The band gap in HSE06 is 8.74 eV, and without phonons nothing is absorbed between the two.", "The transition across r²SCAN's least direct gap, at Γ, is forbidden or nearly so: its Kane energy 2|p|²/m is under 0.01 eV. The first transition at that point whose mean Kane energy is 1 eV or more lies 0.06 eV higher.", "Some polarisation reaches 1 per μm at 9.03 eV, and at 9.14 eV all of them do, a spread of 0.10 eV. By axis, it is first reached at 9.03 eV across c and 9.14 eV along c.", "Up to 16 eV, the mean ε₂, smoothed by 0.1 eV, has peaks of 3.9 at 12.2 eV and 1.3 at 15.4 eV."]}, "run_times": {"this_property": ["HSE06 single point with band energies (12 atoms, 32 k-points, bands at 4 k-points): 11 s on 16 vCPUs (AMD EPYC).", "r²SCAN single point with independent-particle optics (12 atoms, 5×5×5 k-mesh, 118 bands, k·p interpolation between the k-points): 54 s on 4 vCPUs (AMD EPYC).", "r²SCAN single point with independent-particle optics (12 atoms, 5×5×5 k-mesh, 1 k-point for the optics, 53 empty bands): 11 s on 4 vCPUs (AMD EPYC).", "Together these used 7.3 vCPU-minutes."]}}